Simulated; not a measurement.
{"material": "NbIr₃ on Ga₂AsP(110)", "family": "metallic compounds on III–V and II–VI semiconductors", "design": {"semiconductor": "Ga2AsP", "face": "(110)", "contact": "NbIr3"}, "name": "NbIr₃ on Ga₂AsP(110)", "semiconductor": "Ga2AsP", "semiconductor_face": "(110)", "contact": "NbIr3", "contact_structure": "relaxed from COD 1538111", "contact_space_group": "Pm-3m", "spin": "none, so any magnetic order is left out", "terminating_element": null, "segregated_element": null, "method": "Periodic cells of alternating semiconductor and contact, each with two interfaces and its own orientation of the contact, which takes the strain. The learned potential PET-MAD chose each cell's endings and arrangement. Our DFT code then relaxed all but the semiconductor's middle in r²SCAN (PAW, 480 eV). A barrier joins r²SCAN's Fermi level to the bulk's HSE06 band edges through the electrostatic potential in that middle, with spin–orbit coupling in the valence edge. It and the interface energy are means of the cell's two interfaces. The interface energy is against the bulk semiconductor and the strained contact, whose strain energy is the learned potential's, at the chemical potentials given, which are in the middle of any range that is left free, and against the pure element for any added atoms. That with no reservoir has each cell at the potentials that favour it least, of those that the two crystals allow with the difference between the two mixed elements held as given. A relaxation has settled once its forces are under 0.12 eV/Å and the next step promises under 0.03 eV, or once they are under 0.35 eV/Å and two steps have gained under 0.03 eV.", "check_against_measurements": {"summary": "This method failed its comparison with measurements on such contacts. Against 47 published barriers of cleanly laid contacts on III–V crystals, nearly all pure metals and two on an antimony-covered face, it was 0.30 eV off (root mean square), and 0.19 eV too low on average. The difference between two contacts on one crystal was 0.22 eV off, which is worse than the 0.17 eV of predicting none, though the difference between two semiconductors under one metal did beat that. These compounds, the ordered alloys and interface energies are unchecked. So these values are this method's, and aren't known to be a real contact's.", "properties": {}}, "notes": ["with one cell, the barrier is that of the arrangement found, and another search could give a different one", "arsenic's chemical potential is against its layers as r²SCAN relaxed them, which lie much further apart than in grey arsenic", "every interface is clean and at 0 K; the search lets the outer 3 to 4 Å of each crystal mix, which for a reactive metal can take up most or all of the contact, as that may be only 11 Å thick", "the search is short and can miss the lowest arrangement, and the barriers have no image lowering or band bending", "the k-mesh is shifted to leave out the zone's centre, so states at a band's very edge aren't sampled; a negative barrier means that the Fermi level lies in the band, and its size is rough", "VASP supplied the band edges' small steps from the k-mesh to the true extrema, and the spin–orbit shift", "the two mixed elements' chemical potentials differ as the energies of formation of GaAs and GaP do, or as nearly as the contact allows", "Ga₂AsP is an ordered crystal, which stands for the alloy with equal parts"], "electron_barrier_eV": 1.1, "hole_barrier_eV": 0.71, "hse06_band_gap_eV": 1.81, "interface_energy_J_per_m2": 0.92, "interface_energy_with_no_reservoir_J_per_m2": 1.42, "values_are": "means over the cells", "cells_without_a_result": 0, "barrier_standard_error_eV": 0.14, "barrier_standard_error_is": "from the 0.14 eV by which such a contact's cells usually scatter", "chemical_potentials_against_the_elements_eV": {"Ga": -0.44, "As": -0.44, "P": -0.59, "Nb": -1.35, "Ir": -0.45}, "cells": [{"contact_face": "(110)", "contact_strains_percent": [0.8, 0.8], "area_angstrom2": 43.7, "formula": "As14Ga30Ir30Nb8P16", "electron_barrier_eV": 1.1, "hole_barrier_eV": 0.71, "interface_energy_J_per_m2": 0.92, "rough_electron_barriers_at_the_semiconductors_upper_and_lower_faces_from_the_field_in_its_middle_eV": [1.22, 0.99], "k_mesh": [4, 4, 1], "largest_force_eV_per_angstrom": 0.116, "relaxation_settled": true, "thickest_mixed_layer_angstrom": 0.6, "contact_atoms": 38, "contact_atoms_over_3.6_angstrom_from_the_semiconductors": 21, "structure_from_the_learned_potential": {"lattice_angstrom": [[3.93, 5.561, 0.0], [-3.93, 5.561, 0.0], [-0.023, -3.908, 42.225]], "species": ["Ir", "Ir", "Ir", "Ir", "Ir", "Ir", "Nb", "Nb", "Ir", "Ir", "Ir", "Ir", "Ga", "Ga", "Ir", "Ir", "P", "P", "As", "As", "Ga", "Ga", "P", "P", "Ga", "Ga", "Ga", "Ga", "As", "As", "Ga", "P", "Ga", "P", "As", "Ga", "As", "Ga", "Ga", "P", "Ga", "P", "As", "Ga", "As", "Ga", "Ga", "P", "Ga", "P", "As", "Ga", "As", "Ga", "Ga", "P", "Ga", "P", "As", "As", "Ga", "Ga", "Ga", "Ga", "P", "P", "Ga", "Ga", "As", "As", "P", "P", "Ga", "Ga", "Ir", "Ir", "Ir", "Ir", "Ir", "Ir", "Nb", "Nb", "Ir", "Ir", "Ir", "Ir", "Nb", "Nb", "Ir", "Ir", "Ir", "Ir", "Ir", "Ir", "Nb", "Nb", "Ir", "Ir"], "cartesian_positions_angstrom": [[-1.952, 7.132, -18.503], [1.979, 7.132, -18.503], [1.978, 4.352, -18.496], [-1.953, 4.352, -18.496], [0.014, 8.509, -17.206], [0.014, 2.948, -17.206], [0.011, 5.767, -17.078], [0.011, 11.328, -17.073], [-1.951, 4.452, -15.822], [1.978, 4.452, -15.822], [1.977, 7.189, -15.605], [-1.951, 7.189, -15.605], [0.011, 8.753, -14.711], [0.011, 3.187, -14.711], [0.011, 11.226, -14.081], [0.011, 5.66, -14.08], [1.975, 6.624, -13.373], [-1.952, 6.624, -13.373], [0.012, 9.787, -11.957], [0.012, 4.225, -11.956], [1.976, 8.317, -11.709], [-1.954, 8.316, -11.709], [-1.957, 6.956, -9.781], [1.973, 6.956, -9.781], [0.008, 11.169, -9.874], [0.008, 5.607, -9.874], [1.971, 8.296, -7.826], [-1.959, 8.296, -7.826], [0.006, 9.731, -7.894], [0.006, 4.17, -7.893], [0.002, 0.039, -5.906], [-1.963, 6.944, -5.886], [0.002, 5.6, -5.906], [1.967, 6.944, -5.886], [0.0, 9.732, -3.931], [-1.965, 8.293, -3.931], [0.0, 4.171, -3.931], [1.965, 8.293, -3.931], [0.0, 0.049, -1.965], [-1.965, 6.951, -1.965], [0.0, 5.61, -1.965], [1.965, 6.951, -1.965], [0.0, 9.732, 0.0], [-1.965, 8.293, 0.0], [0.0, 4.171, 0.0], [1.965, 8.293, 0.0], [0.0, 0.049, 1.965], [-1.965, 6.951, 1.965], [0.0, 5.61, 1.965], [1.965, 6.951, 1.965], [0.0, 9.732, 3.931], [-1.965, 8.293, 3.931], [0.0, 4.171, 3.931], [1.965, 8.293, 3.931], [-0.004, 0.048, 5.894], [-1.962, 6.941, 5.888], [-0.004, 5.588, 5.911], [1.954, 6.942, 5.889], [-0.005, 9.757, 7.876], [-0.005, 4.128, 7.883], [1.934, 8.292, 7.839], [-1.944, 8.291, 7.839], [-0.01, 11.257, 9.811], [-0.009, 5.535, 9.879], [1.908, 6.935, 9.787], [-1.926, 6.934, 9.787], [1.86, 8.3, 11.705], [-1.873, 8.3, 11.705], [-0.006, 9.87, 11.772], [-0.006, 4.03, 11.855], [-1.189, 7.424, 13.828], [1.176, 7.425, 13.828], [-0.01, 10.526, 14.166], [-0.007, 4.54, 14.24], [1.91, 5.998, 15.47], [-1.925, 5.996, 15.469], [2.006, 3.243, 15.526], [-2.025, 3.244, 15.528], [-0.008, 1.832, 16.843], [-0.009, 7.383, 16.893], [-0.01, 10.157, 16.893], [-0.009, 4.618, 16.918], [1.962, 6.001, 18.216], [-1.981, 6.0, 18.217], [1.954, 3.207, 18.246], [-1.972, 3.206, 18.246], [-0.01, 1.824, 19.557], [-0.01, 7.383, 19.586], [-0.01, 4.612, 19.599], [-0.01, 10.167, 19.593], [1.954, 3.211, 20.985], [-1.974, 3.211, 20.985], [-1.976, 5.999, 20.983], [1.958, 5.999, 20.983], [-0.011, 10.17, 22.348], [-0.011, 4.61, 22.35], [-0.009, 1.833, 22.36], [-0.009, 7.394, 22.364]]}, "structure_relaxed_in_r2scan": {"lattice_angstrom": [[3.93, 5.561, 0.0], [-3.93, 5.561, 0.0], [-0.019, -3.905, 42.19]], "species": ["Ir", "Ir", "Ir", "Ir", "Ir", "Ir", "Nb", "Nb", "Ir", "Ir", "Ir", "Ir", "Ga", "Ga", "Ir", "Ir", "P", "P", "As", "As", "Ga", "Ga", "P", "P", "Ga", "Ga", "Ga", "Ga", "As", "As", "Ga", "P", "Ga", "P", "As", "Ga", "As", "Ga", "Ga", "P", "Ga", "P", "As", "Ga", "As", "Ga", "Ga", "P", "Ga", "P", "As", "Ga", "As", "Ga", "Ga", "P", "Ga", "P", "As", "As", "Ga", "Ga", "Ga", "Ga", "P", "P", "Ga", "Ga", "As", "As", "P", "P", "Ga", "Ga", "Ir", "Ir", "Ir", "Ir", "Ir", "Ir", "Nb", "Nb", "Ir", "Ir", "Ir", "Ir", "Nb", "Nb", "Ir", "Ir", "Ir", "Ir", "Ir", "Ir", "Nb", "Nb", "Ir", "Ir"], "cartesian_positions_angstrom": [[-1.953, 7.122, -18.496], [1.975, 7.122, -18.496], [1.976, 4.354, -18.466], [-1.955, 4.354, -18.466], [0.011, 8.499, -17.183], [0.011, 2.942, -17.182], [0.01, 5.749, -17.063], [0.01, 11.311, -17.057], [-1.954, 4.399, -15.773], [1.975, 4.399, -15.773], [1.973, 7.139, -15.613], [-1.952, 7.139, -15.613], [0.011, 8.711, -14.701], [0.011, 3.142, -14.699], [0.01, 11.215, -14.098], [0.01, 5.647, -14.098], [1.973, 6.635, -13.388], [-1.953, 6.635, -13.388], [0.009, 9.812, -11.948], [0.009, 4.248, -11.947], [1.973, 8.335, -11.718], [-1.955, 8.335, -11.718], [-1.958, 6.983, -9.778], [1.971, 6.983, -9.778], [0.007, 11.194, -9.883], [0.007, 5.631, -9.883], [1.97, 8.301, -7.822], [-1.96, 8.301, -7.822], [0.005, 9.744, -7.899], [0.005, 4.183, -7.898], [0.002, 0.041, -5.909], [-1.963, 6.951, -5.882], [0.002, 5.602, -5.909], [1.968, 6.951, -5.882], [0.0, 9.732, -3.931], [-1.965, 8.293, -3.931], [0.0, 4.171, -3.931], [1.965, 8.293, -3.931], [0.0, 0.049, -1.965], [-1.965, 6.951, -1.965], [0.0, 5.61, -1.965], [1.965, 6.951, -1.965], [0.0, 9.732, 0.0], [-1.965, 8.293, 0.0], [0.0, 4.171, 0.0], [1.965, 8.293, 0.0], [0.0, 0.049, 1.965], [-1.965, 6.951, 1.965], [0.0, 5.61, 1.965], [1.965, 6.951, 1.965], [0.0, 9.732, 3.931], [-1.965, 8.293, 3.931], [0.0, 4.171, 3.931], [1.965, 8.293, 3.931], [-0.002, 0.05, 5.897], [-1.96, 6.949, 5.883], [-0.002, 5.59, 5.914], [1.956, 6.949, 5.883], [-0.004, 9.765, 7.875], [-0.004, 4.141, 7.886], [1.936, 8.292, 7.837], [-1.944, 8.292, 7.837], [-0.006, 11.265, 9.807], [-0.006, 5.544, 9.882], [1.914, 6.942, 9.778], [-1.925, 6.942, 9.778], [1.857, 8.302, 11.695], [-1.87, 8.302, 11.695], [-0.006, 9.887, 11.774], [-0.006, 4.044, 11.861], [-1.186, 7.419, 13.804], [1.172, 7.419, 13.804], [-0.009, 10.502, 14.165], [-0.008, 4.623, 14.214], [1.913, 6.022, 15.46], [-1.929, 6.022, 15.46], [2.01, 3.223, 15.5], [-2.026, 3.223, 15.5], [-0.008, 1.833, 16.878], [-0.008, 7.384, 16.919], [-0.008, 10.117, 16.851], [-0.008, 4.627, 16.875], [1.96, 5.99, 18.242], [-1.976, 5.99, 18.243], [1.95, 3.208, 18.27], [-1.967, 3.208, 18.27], [-0.009, 1.821, 19.555], [-0.009, 7.379, 19.58], [-0.009, 4.606, 19.596], [-0.009, 10.164, 19.581], [1.951, 3.22, 20.982], [-1.968, 3.22, 20.981], [-1.979, 5.981, 20.994], [1.963, 5.981, 20.994], [-0.009, 10.166, 22.337], [-0.009, 4.611, 22.339], [-0.008, 1.825, 22.371], [-0.008, 7.384, 22.382]]}}], "notes_on_the_results": {"notes": ["the search could add or remove atoms at the chemical potentials given, as if from a reservoir, and the interface energy includes what that gained; had the two crystals been their only source, with pure elements left over or the alloy's proportions shifted, the same cells would give 1.42 J/m², or less if those elements reacted in turn"]}, "run_times": ["structure search with the learned potential PET-MAD, 4 runs (98 to 204 atoms): 422 to 1,192 s each on 16 vCPUs (AMD EPYC, Intel Xeon).", "r²SCAN relaxation in our DFT code (98 atoms): 77 s on 16 vCPUs (AMD EPYC).", "r²SCAN single point in our DFT code (98 atoms): 477 s on 16 vCPUs (Intel Xeon)."]}